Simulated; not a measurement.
{"formula": "AgMg2InTe4", "space_group": "I-42m", "property": "point defect", "of": {"defect": "Al on Mg's site"}, "method": {"name": "HSE06 supercell at one k-point, with the atoms held where r²SCAN+rVV10 left them after a search in PBEsol, and corrected for its size", "program": "VASP 6.6.1, with our DFT code for the band gap and the permittivities, and pydefect 0.10.1 for the correction", "known_error": "Twenty donors' levels were 0.13 eV from measured ones on average, but the eight deeper than 0.1 eV were 0.3 off and the worst 1.2."}, "notes": ["Charges from +1 to −3 were calculated, in a supercell of 48 atoms whose images lie 12.1 Å apart. There, at one mean-value k-point, away from Γ, VASP relaxed 18 defect structures with PBEsol, and then, with r²SCAN+rVV10, the best at each charge that the defect held. A relaxation stops, often at its first step in the second functional, once it is predicted to gain under 4 meV more in the first or 8 meV in the second, and that gain is counted. One that runs out of steps may have up to 50 meV left. The size correction (after Kumagai and Oba) uses a static permittivity of 8.8 to 9.1 by axis.", "Only the nearest neighbours are listed, so longer bonds may be left out.", "A shallow level's depth isn't the hybrid's own, since the model takes its mass and permittivity from the study in r²SCAN.", "The remaining notes are on the crystal's structure and ground state.", "r²SCAN+rVV10 puts Cu's and Ag's filled d levels too high, so such a compound's gap is typically 0.6 to 1.1 eV too narrow, and can close.", "With spin–orbit coupling a gap in r²SCAN+rVV10 is usually too narrow, so it needn't be nearer the real one than the gap without."], "values": {"host_band_gap_eV": 2.06, "stable_charges": [1, 0], "further_charges_may_be_stable": true, "transition_levels": [{"charges": "+1/0", "above_valence_band_eV": 2.03, "below_conduction_band_eV": 0.03, "kind": "shallow donor"}]}, "structure": {"cell": {"a": 6.484, "c": 12.718}, "sites": [["Ag", "2a", 0, 0, 0], ["Mg", "4d", 0, 0.5, 0.25], ["In", "2b", 0, 0, 0.5], ["Te", "8i", 0.2496, 0.2496, 0.1259]], "relaxed_in": "r²SCAN+rVV10", "starting_structure": "a calculated one from the Alexandria database"}, "ground_state": {"method": "r²SCAN+rVV10", "program": "our DFT code", "energy_above_hull_meV_per_atom": 9, "magnetic_order": "none"}, "notes_on_the_results": {"notes": ["VASP then ran HSE06 on four of the defect's structures and on the perfect cell, with the atoms held. Those are the states that were stable in r²SCAN or might become so, and the hybrid hasn't tested any other charge. The valence-band top is the perfect cell's highest level, moved by r²SCAN's step from its k-point to the true top, and the gap of 2.1 eV is HSE06's by our DFT code. These values leave out spin–orbit coupling, which narrows the ground state's gap by 0.22 eV.", "As the Fermi level rises through the gap, the defect's charge goes from +1 to 0. (+1/0) is shallow: no deeper state of its electron was found, and a hydrogen-like model with a calculated band mass of 0.18 free-electron masses binds it by roughly 0.03 eV. No negative state was found to be stable in the gap (but no starting structure put a second electron into the first one's distortion).", "Counting from the valence-band top, the study from r²SCAN+rVV10's energies, in the same gap, has (+1/0) at 1.81 eV. That study's energy at a charge of 0 isn't plain r²SCAN's, whose self-interaction tends to spread a carrier. The trapped electron's energy is taken from its orbital, as calculated in the same structure without that carrier. Not all of that study's levels are settled.", "At a charge of +1, it has 4 Te at 2.65 Å, where Mg had 4 Te at 2.78 Å."]}, "run_times": {"this_property": ["Our DFT code, r²SCAN single point, 2 runs (8 atoms): 8 s (32 k-points) and 9 s (147 k-points) on 4 vCPUs.", "Our DFT code, r²SCAN single point with band energies, 3 runs (8 atoms): from 5 s (32 k-points, bands at 3 k-points) to 9 s (32 k-points, bands at 39 k-points) on 4 vCPUs, summing to 22 s.", "Our DFT code, HSE06 single point with band energies (8 atoms, 32 k-points, bands at 1 k-point): 38 s on 16 vCPUs (AMD EPYC).", "Our DFT code, r²SCAN DFPT Γ-point phonons, permittivity and Born charges with their ground state (8 atoms, 75 k-points, 7×7×7 k-mesh for the density and further k-points of its own for the field's response): 67 s on 16 vCPUs (AMD EPYC).", "pydefect, finite-size charge corrections, 27 runs: 2 to 4 s each on 4 vCPUs, summing to 60 s.", "Its runs, timed or not, include those on the perfect crystal, and the semilocal search for the defect's structures."]}}